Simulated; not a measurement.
{"formula": "Ca2AlCrO5", "space_group": "Ima2", "property": "electronic permittivity and Born charges", "method": {"name": "HSE06 perturbation theory, with the ions held, on the structure from r²SCAN+U (U = 1 eV on Cr), in its magnetic order", "program": "dft", "known_error": "In our tests of HSE06 on 15 magnetic insulators, beside four in which it gave no value or didn't finish, the electronic permittivity was typically 6% from the measured one, and no crystal's mean error was much over 10%, except in two compounds of Eu, whose values were 20 and 51% too high."}, "notes": ["The indices and the reflectance, at normal incidence, hold well below the gap and above the vibrations, and the polarisability is by Clausius and Mossotti's relation. A single permittivity is a mean over directions, and the single index and the reflectance follow from the mean electronic permittivity. The principal indices are listed lowest first, and the birefringence is their spread.", "Tensors have x along a and y in the plane of a and b, and a Born tensor is that of the atom at its site's listed position, with a row for each direction of the field. An element's sites are numbered in the structure's order.", "The structure's stability wasn't tested in HSE06.", "The remaining notes are on the crystal's structure and ground state.", "In our tests on oxides, the gap in r²SCAN with a U missed measured ones by 0.5 eV on average, and was about as often too wide as too narrow.", "r²SCAN+U can choose the wrong magnetic order, or give one to a crystal that really has none."], "values": {"electronic_permittivity": 3.56, "refractive_index": 1.89, "principal_refractive_indices": [1.838, 1.899, 1.922], "birefringence": 0.084, "reflectance_below_the_gap": 0.094, "electronic_polarisability_Å3_per_formula_unit": 11.6, "electronic_permittivity_tensor": [[3.38, 0, 0], [0, 3.69, 0], [0, 0, 3.61]], "born_charges_e": [{"site": "Ca", "mean": 2.38, "tensor": [[2.18, -0.06, -0.07], [-0.06, 2.54, 0.02], [-0.05, 0.03, 2.42]]}, {"site": "Al", "mean": 2.69, "tensor": [[3.21, 0, 0], [0, 2.35, -0.02], [0, -0.07, 2.5]]}, {"site": "Cr", "mean": 3.37, "tensor": [[2.71, 0.11, 0], [-0.16, 3.91, 0], [0, 0, 3.48]]}, {"site": "O1", "mean": -2.03, "tensor": [[-2.09, 0, 0], [0, -1.85, -0.31], [0, -0.34, -2.15]]}, {"site": "O2", "mean": -2.33, "tensor": [[-1.37, 0, -0.01], [0.01, -2.93, -0.87], [0, -0.96, -2.68]]}, {"site": "O3", "mean": -2.06, "tensor": [[-2.72, 0.27, -0.09], [0.16, -1.81, 0.03], [-0.09, 0.03, -1.66]]}]}, "structure": {"cell": {"a": 14.132, "b": 5.616, "c": 5.336}, "sites": [["Ca", "8c", 0.1078, 0.031, 0], ["Al", "4b", 0.25, 0.578, 0.0391], ["Cr", "4a", 0, 0, 0.4906], ["O", "4b", 0.25, 0.6477, 0.3687], ["O", "8c", 0.0151, 0.7471, 0.243], ["O", "8c", 0.144, 0.0686, 0.474]], "relaxed_in": "r²SCAN+U (U = 1 eV on Cr)", "starting_structure": "a calculated one from the Materials Project"}, "ground_state": {"method": "r²SCAN+U", "program": "dft", "energy_above_hull_meV_per_atom": 2, "magnetic_order": "antiferromagnetic"}, "run_times": {"this_property": ["HSE06 single point (18 atoms, 24 k-points, spin-polarised): 40 s on 16 vCPUs (AMD EPYC).", "HSE06 DFPT permittivity and Born charges with their ground state (18 atoms, 24 k-points, further k-points of its own for the field's response, spin-polarised): 4.1 min on 32 vCPUs (AMD EPYC).", "Together these used 2.3 vCPU-hours."]}}